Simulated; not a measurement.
{"formula": "Li2ZrF6", "space_group": "P-31m", "property": "the electronic and static permittivities, Born charges and optical vibrations at Γ", "method": {"name": "the dielectric response, starting from the crystal as relaxed in HSEsol", "program": "our DFT code", "run_in": "HSEsol", "as_run": ["Our DFT code calculated the response to a field and the vibrations at Γ by perturbation theory in HSEsol, for the relaxed crystal."], "by_quantity": ["birefringence: HSEsol, of the electrons alone, at long wavelengths; in size", "refractive index: HSEsol, of the electrons alone, at long wavelengths"], "in_general": "Perturbation theory gives the electronic permittivity and, except in most magnets, the Born charges. Where it can't take the ground state's functional, another stands in. Harmonic vibrations give the ions' part. Against measurements, r²SCAN's electronic permittivity was typically 5% off (HSE06's 2%), at worst 31% high or 66% low, and the top frequency 3%. Across 120 crystals, r²SCAN's static permittivity was typically 4% off below 20, and 21% above. Our DFT code gives the electrons' response and force constants. A repeat uses VASP. Our own scripts take slopes where runs give only forces or Berry phases, impose symmetry and sum rules, find the modes, and apply Gonze and Lee's formulas."}, "notes": ["Our DFT code calculated the response to a field and the vibrations at Γ by perturbation theory in HSEsol, for the relaxed crystal."], "structure": {"cell": {"a": 4.933, "c": 4.616}, "sites": [["Li", "2c", "1/3", "2/3", 0], ["Zr", "1b", 0, 0, 0.5], ["F", "6k", 0.3285, 0, 0.2437]], "relaxed_in": "HSEsol", "starting_structure": "a measured one from the Crystallography Open Database"}, "values": {"electronic_permittivity": 2.21, "static_permittivity": 9.3, "refractive_index": 1.487, "birefringence": 0.009, "lowest_optical_vibration_at_Γ_in_cm⁻¹": 167, "highest_vibration_at_Γ_without_the_longitudinal_shift_in_cm⁻¹": 591, "highest_vibration_at_Γ_with_the_longitudinal_shift_in_cm⁻¹": 643}, "notes_on_the_results": {"notes": ["Electronic permittivity ε∞, with the ions held: 2.20 in the plane of a and b and 2.23 along c, with a mean of 2.21. Well below the gap and above the vibrations, the mean gives a refractive index of 1.487, and the birefringence is 0.009, with the higher index for a field along c.", "Born charges in e, as means over directions: Li +1.18, Zr +4.58, F −1.16 (principal values −1.94, −0.79 and −0.75).", "Static permittivity, with the ions free and the cell held: 8.61 in the plane of a and b and 10.7 along c, with a mean of 9.31. Of the 7.10 that the ions add to the mean, 1.94 comes from the vibration at 305 cm⁻¹ (kinetic energy 91% Li), 1.51 from that at 167 cm⁻¹ (69% F and 29% Zr) and 1.43 from that at 176 cm⁻¹ (77% F and 23% Zr). The polar vibrations' mean frequency, weighted by what each adds and taken over inverse squares, is 225 cm⁻¹.", "Optical vibrations at Γ, without the longitudinal shift, in cm⁻¹: 167*, 167 (×2), 176* (×2), 206, 238* (×2), 246 (×2), 266, 267, 300, 305* (×2), 332*, 378 (×2), 458* (×2), 489 (×2), 503*, 591. Those marked * are infrared-active. The lowest one's kinetic energy is 69% F and 29% Zr, and the highest one's 100% F. With the field that a long polar wave brings, the highest frequency in any direction is 643 cm⁻¹, and that vibration's kinetic energy is 60% F, 25% Zr and 15% Li."]}, "run_times": {"this_calculation": ["Our DFT code, HSEsol DFPT Γ-point phonons with their ground state (9 atoms, 5×5×5 k-mesh): 4.3 min on 16 vCPUs (Intel Xeon).", "Our DFT code, HSEsol single point (9 atoms, 36 k-points): 19 s on 16 vCPUs (AMD EPYC).", "Our DFT code, HSEsol DFPT permittivity and Born charges with their ground state (9 atoms, 36 k-points, 4×4×4 k-mesh for the field's response in a reduced basis, 3×3×3 k-mesh for the exact exchange in that response): 3.9 min on 16 vCPUs (AMD EPYC).", "Together these used 2.3 vCPU-hours."]}}